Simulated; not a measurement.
{"formula": "VPd2", "space_group": "Immm", "property": "phonon spectrum", "method": {"name": "harmonic phonons by finite displacements in r²SCAN", "program": "The DFT code for the forces and phonopy 4.13 for the interpolation, with our own scripts for the force constants and sums", "known_error": "In our tests on crystals that r²SCAN makes magnetic metals, the highest optical frequency at Γ, without any longitudinal shift, was typically 4% from the measured one and at worst 19% (12 crystals), but it gave a stable ferromagnet (hcp Co) a large imaginary mode in two programs."}, "notes": ["The force constants are from frozen waves at 9 distinct wavevectors, on a superlattice that is at least 9 Å across.", "Its magnetic state has less symmetry than its space group, as has any distortion that comes with it, which can split modes, and where it makes two kinds of one named point, the softer is listed.", "The electrons are smeared by 0.15 eV, which weakens any anomaly that comes from the Fermi surface.", "On a superlattice under 10 Å across the displacements may be off by 5% or more, since it has few of the long waves on which they rest.", "The sums over the modes are given whether or not the crystal survives to each temperature, and leave out anharmonicity, thermal expansion, the electrons' part and the spins' part.", "The k-points can move a metal's low modes far: in our tests a denser mesh raised one by half in one metal, and made a large imaginary one real in another.", "An instability that the Fermi surface causes between the calculated wavevectors could be missed, as could a weak one to a uniform strain.", "The Debye temperature is that of a Debye spectrum with the same mean frequency, and can lie far from the usual one, which rests on the sound waves.", "The dispersion's lines are in the reciprocal axes of the conventional cell, and run from Γ up to the wave that doubles the primitive cell. A point with * is interpolated, which is least sure for the lowest branches, and can make a real mode imaginary. On a superlattice under 10 Å across, a low mode with * can be off by half or more, as one was in our test of HfVGe. The moments make some equivalent directions unlike. Each line is only one of those, and its indices don't say which.", "Wavevectors q are in the reciprocal axes of the conventional cell.", "The remaining notes are on the crystal's structure and ground state.", "r²SCAN can give a metal moments that are too large, or that the real one lacks, and can choose the wrong order.", "r²SCAN's large moments on V made several metals' volumes over 5% too large in our tests."], "caution": "The crystal's structure or ground state is in some doubt; see the notes after the results.", "structure": {"cell": {"a": 2.746, "b": 3.805, "c": 8.282}, "sites": [["V", "2a", 0, 0, 0], ["Pd", "4i", 0, 0, 0.3367]], "relaxed_in": "r²SCAN", "starting_structure": "a measured one from the Crystallography Open Database"}, "values": {"has_imaginary_modes": false, "highest_frequency_cm-1": 253, "optical_frequencies_at_gamma_cm-1": [132, 152, 189, 204, 209, 223], "frequencies_at_zone_boundary_cm-1": {"q = (0, 0, 1)": [66, 106, 107, 146, 156, 160, 180, 229, 230], "q = (0, 1/2, 1/2)": [93, 100, 106, 110, 141, 173, 187, 225, 253], "q = (1/2, 1/2, 0)": [108, 119, 128, 189, 194, 194, 208, 209, 230], "q = (1/2, 0, 1/2)": [121, 147, 154, 168, 185, 206, 212, 220, 235]}, "dispersion_cm-1": {"(ζ, 0, 0)": {"ζ = 0": [0, 0, 0, 132, 152, 189, 204, 209, 223], "ζ = 1/4*": [73, 97, 140, 163, 175, 180, 194, 213, 219], "ζ = 1/2*": [120, 147, 153, 170, 185, 207, 210, 220, 236], "ζ = 3/4*": [113, 118, 153, 163, 166, 188, 199, 218, 222], "ζ = 1": [66, 106, 107, 146, 156, 160, 180, 229, 230]}, "(0, ζ, 0)": {"ζ = 0": [0, 0, 0, 132, 152, 189, 204, 209, 223], "ζ = 1/4*": [66, 75, 99, 122, 147, 153, 190, 220, 244], "ζ = 1/2*": [79, 100, 110, 127, 141, 156, 200, 221, 252], "ζ = 3/4*": [75, 76, 111, 134, 153, 169, 205, 221, 237], "ζ = 1": [66, 106, 107, 146, 156, 160, 180, 229, 230]}, "(0, 0, ζ)": {"ζ = 0": [0, 0, 0, 132, 152, 189, 204, 209, 223], "ζ = 1/4*": [22, 35, 50, 128, 153, 185, 206, 209, 224], "ζ = 1/2*": [42, 67, 94, 121, 156, 176, 200, 217, 227], "ζ = 3/4*": [59, 93, 112, 129, 158, 165, 189, 226, 228], "ζ = 1": [66, 106, 107, 146, 156, 160, 180, 229, 230]}}, "density_of_states": {"bin_width_cm-1": 20, "percent_of_modes": [0, 0, 1, 3, 6, 10, 12, 10, 14, 14, 15, 12, 2]}, "mean_frequency_cm-1": 165, "mean_frequency_by_element_cm-1": {"V": 195, "Pd": 151}, "debye_temperature_of_the_mean_frequency_K": 317, "widest_gap_cm-1": 0, "zero_point_energy_meV_per_atom": 30.7, "vibrational_free_energy_meV_per_atom": {"50 K": 30, "100 K": 27, "200 K": 10, "298 K": -19, "600 K": -150, "1000 K": -384}, "vibrational_entropy_J_per_K_mol_atoms": {"50 K": 2.4, "100 K": 10.0, "200 K": 23.4, "298 K": 32.6, "600 K": 49.5, "1000 K": 62.1}, "isochoric_heat_capacity_J_per_K_mol_atoms": {"50 K": 6.2, "100 K": 15.8, "200 K": 22.0, "298 K": 23.6, "600 K": 24.6, "1000 K": 24.8}, "isochoric_specific_heat_at_298_K_J_per_g_K": 0.268, "mean_on_site_force_constant_N_per_m": {"V": 118, "Pd": 156}, "rms_displacement_along_one_axis_at_298_K_Å": {"V": 0.072, "Pd": 0.068}, "rms_displacement_along_one_axis_at_0_K_Å": {"V": 0.043, "Pd": 0.034}, "rms_displacement_by_axis_at_298_K_Å": {"V": {"a": 0.077, "b": 0.067, "c": 0.073}, "Pd": {"a": 0.068, "b": 0.07, "c": 0.067}}}, "ground_state": {"method": "r²SCAN", "program": "dft", "energy_above_hull_meV_per_atom": 0, "magnetic_order": "antiferromagnetic"}, "notes_on_the_results": {"notes": ["The zone's boundary is listed only where a wave doubles the cell. The softest mode there has 100% of its kinetic energy on Pd, and moves the atoms mostly along a. Pd moves furthest.", "The spectrum has no gap wider than 6 cm⁻¹.", "The forces are those of its calculated antiferromagnetic order at 0 K.", "The remaining notes are on the crystal's structure and ground state.", "Learned potentials relaxed some other structures of this formula and put them higher, and DFT didn't calculate them, so one may still be lower.", "In its magnetic order, a distortion strains the crystal by up to 0.3%, which is averaged out in the structure that is given."]}, "run_times": {"this_property": ["r²SCAN single point, 44 runs (spin-polarised): from 36 s (6 atoms, 12×12×12 k-mesh) to 10 min (12 atoms, 864 k-points) on 16 vCPUs, summing to 3.1 h.", "phonopy, phonon spectrum and thermal properties from given force constants (3 atoms): 1 s on 4 vCPUs (AMD EPYC).", "phonopy, phonon density of states from given force constants (3 atoms): 1 s on 4 vCPUs (AMD EPYC).", "phonopy, phonon dispersion from given force constants (3 atoms): 1 s on 4 vCPUs (AMD EPYC).", "Together these used 49 vCPU-hours."]}}